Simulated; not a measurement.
{"formula": "La2PdScO6", "space_group": "C2/m", "property": "effective masses", "method": {"name": "r²SCAN without spin–orbit coupling or phonons, as the bare bands' conductivity masses, averaged over each edge's carriers at 300 K", "program": "The DFT code and BoltzTraP2 26.3.1", "known_error": "We have no test on magnets or on bands as narrow as its holes', whose masses depend strongly on the functional, and whose real carriers often hop as small polarons."}, "notes": ["A carrier's mass is the harmonic mean over directions.", "The distance to the next band is the least at one k-point, among the states within 0.1 eV of the edge.", "The masses are averaged over magnetic domains.", "The moments are held in their order, which a real crystal may have lost at 300 K. Another order, even of nearly the same energy, can halve or double a heavy mass.", "The remaining notes are on the crystal's structure and ground state.", "r²SCAN can choose the wrong magnetic order, or give one to a crystal that really has none."], "caution": "Some of these results are doubtful; see the notes after them.", "structure": {"cell": {"a": 10.051, "b": 5.572, "c": 5.657, "beta": 123.13}, "sites": [["La", "4i", 0.2538, 0, 0.7693], ["Pd", "2a", 0, 0, 0], ["Sc", "2d", 0, 0.5, 0.5], ["O", "4i", 0.263, 0, 0.3677], ["O", "8j", 0.0613, 0.2477, 0.8151]], "relaxed_in": "r²SCAN", "starting_structure": "a calculated one from the Alexandria database"}, "values": {"electron_mass_mₑ": 2.8, "electron_masses_by_direction_mₑ": {"at 8° from the normal to the bc plane": 2.4, "at 8° from c": 3.0, "along b": 3.1}, "electron_density_of_states_mass_mₑ": 3.3, "effective_density_of_conduction_states_at_300_K_per_cm3": 1.5e+20, "distance_to_the_next_conduction_band_of_its_spin_eV": 0.17, "hole_mass_mₑ": 8.8, "hole_masses_by_direction_mₑ": {"normal to the bc plane": 4.6, "along c": 16, "along b": 16}, "hole_density_of_states_mass_mₑ": 11, "effective_density_of_valence_states_at_300_K_per_cm3": 9.3e+20, "distance_to_the_next_valence_band_of_its_spin_eV": 0.82}, "ground_state": {"method": "r²SCAN", "program": "dft", "energy_above_hull_meV_per_atom": 66, "magnetic_order": "antiferromagnetic"}, "notes_on_the_results": {"notes": ["The gap of these bands, 1.07 eV, is well under HSE06's, 2.43, so their edges may be other states than the real ones, or have other shapes.", "The magnetic cell is twice as large as the crystal's primitive cell. That folds the bands, so the next band can be the same one, brought from another wavevector.", "The remaining notes are on the crystal's structure and ground state.", "Without a U, the gap in r²SCAN of a compound with moments on an open d shell can be several times too narrow."]}, "run_times": {"this_property": ["r²SCAN single point with band energies, 6 runs (20 atoms, 168 k-points, spin-polarised): from 27 s (bands at 2 k-points) to 1.9 min (bands at 312 k-points) on 16 vCPUs (AMD EPYC), summing to 6.8 min.", "BoltzTraP2, band interpolation and Boltzmann transport (20 atoms, 6 bands, 400 irreducible k-points): 8 s on 4 vCPUs (Intel Xeon).", "Together these used 1.8 vCPU-hours."]}}